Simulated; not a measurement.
{"fragment": "Ti(CH3)", "formula": "TiCH3", "face": "C54-TiSi₂(111)", "about": "Part of a network of reactions for the thermal atomic layer deposition of TiSi2 on itself. The slab was cut from the crystal at rev-vdW-DF2's lattice (a = 4.805, b = 8.267, c = 8.541 Å), and is 6.9 Å thick, with its lowest 42% of atoms held and Si outermost. In rev-vdW-DF2 it had the lowest surface energy of 26 endings of 9 low-index faces that aren't polar, each in its smallest cell, at chemical potentials midway between those of the film's equilibria with its two neighbouring solids. In rev-vdW-DF2's tests of this slab with Cl, CO and an adatom, a finer k-mesh than the energies' moved an energy of adsorption by up to 0.01 eV (1.1%), a wider cell (where the site was the same) by 0.006 eV (0.5%), and more held layers by 0.04 eV (3.5%), where the percentages are of those energies' mean size. The film is taken to be this form of the crystal, though it may grow in another, or be amorphous.", "method": "Plane-wave PAW DFT. rev-vdW-DF2 made the structures and vibrations, from starts that learned potentials proposed, and r²SCAN+rVV10, optB88-vdW and RPBE are single points on those structures. optB88-vdW is close kin to rev-vdW-DF2, so their agreement shows little, and RPBE has no dispersion, so it binds large fragments too weakly. A star marks what is adsorbed. Each fragment is alone in its cell on a clean face, where a film that grows is crowded and rough. Energies are electronic, with no zero-point energy unless they say so. The slab is Ti24Si48, with its lowest 30 atoms held, in a cell of 1.36 nm² by 22.5 Å, with a dipole correction. Its k-mesh is 2×2 shifted for structures and 3×3 for energies, which are extrapolated from a Gaussian smearing of 0.2 eV. Each energy had a search for lower electronic states. rev-vdW-DF2's also tested for a magnet, and the other methods have spin only where it found one. Free molecules and solids were relaxed in rev-vdW-DF2 too, in cells and meshes of their own, and each method has one cutoff for them and the slab. Atoms count as bonded within 1.22 times the sum of their covalent radii plus 0.1 Å, and hollows of different stacking aren't told apart. Wavenumbers are with the slab held still, so by the reduced mass the stretch of a bond to one of its atoms is too low, by up to about half where that atom is much the lighter.", "search": "The learned potential PET-MAD relaxed 40 starts, which were made by docking it at random sites. It then tried 16 changes to the lowest. Another learned potential relaxed 96 more starts. DFT relaxed 2 of the proposed structures.", "known_errors": ["Against 9 binding energies of H, O and small molecules on Ru, Rh and Ir, derived from measurements, the mean absolute error was 0.33 eV (29% of the mean size) in rev-vdW-DF2, 0.49 (43%) in r²SCAN+rVV10, 0.33 (29%) in optB88-vdW and 0.29 (25%) in RPBE. In rev-vdW-DF2, all of them were too strong. RPBE's error is mostly that of NH₃ and two alkanes, which it binds too weakly or not at all. In rev-vdW-DF2, 7 differences between them of over 0.2 eV (0.61 on average) were 25% off, and 100% had the right sign. So rev-vdW-DF2 missed our pass mark (0.2 eV and 25%, with differences under 50% off and 85% right in sign). Trends between faces are barely tested. No measured case had a halogen, a precursor or a large ligand, or was on Mo or a compound.", "In all 26 whole reactions that were checked against tabulated enthalpies (of metal halides, carbonyls and RuO₄), all four methods put the way from the gaseous precursor to the film too far uphill, by a mean 1.6 to 1.9 eV a molecule (47% to 57% of the mean size). Their spread doesn't show this error, and how it's shared among the steps is unknown.", "A random 75 early fragments were searched again, about three times as hard and from another seed. In rev-vdW-DF2 that found a state over 0.1 eV lower (3% of a mean formation energy) in 6 of them, by at most 0.8 eV. The larger ones among them had had about 50 to 65 starts on PET-MAD, where later ones have 112."], "first_starts_that_became_something_else_on_PET-MAD": {"Ti* + CH3*": 2}, "formation_energy_eV": {"reaction": "Ti(solid) + CH4(g) → Ti(CH3)* + 0.5 H2(g)", "rev-vdW-DF2": -0.08, "r²SCAN+rVV10": -0.17, "optB88-vdW": -0.12, "RPBE": 0.11, "range": "0.28 eV, 233% of their mean size (0.09 eV without RPBE)", "signs": "differ, but only by RPBE's"}, "in_rev-vdW-DF2": {"bonded": "Ti to 4 Si and 2 Ti", "bonds_to_the_slab_Å": {"Ti1–Si(s)": [2.59, 2.6, 2.71, 2.73], "Ti1–Ti(s)": [2.67, 3.35]}, "own_bonds_Å": {"Ti1–C2": 2.08, "C2–H3": 1.1, "C2–H4": 1.1, "C2–H5": 1.1}, "bader_charge_e": 0.85, "bader_charges_e": {"Ti1": 1.28, "C2": -0.46, "H3": 0.01, "H4": 0.02, "H5": 0.01}, "work_function_eV": {"clean": 4.68, "with_it": 4.63}, "d_band_centre_of_the_bonded_atoms_when_clean_eV": 1.08, "largest_move_of_a_slab_atom_Å": 0.19, "wavenumbers_cm-1": "67 70 96 166 186 205 342 363 498 1038 1343 1352 2906 2995 3010", "poses_and_their_eV_above_it_on_the_structures_mesh": [["Ti to 4 Si and 2 Ti", 0.0], ["Ti to 4 Si and 2 Ti; C to 1 Si", 0.21]], "structure_Å": "Ti1 0.00 0.00 0.70; C2 0.13 0.03 2.78; H3 -0.51 -0.78 3.16; H4 -0.22 1.00 3.18; H5 1.18 -0.14 3.08; Ti(s) -0.13 0.05 -1.96; Ti(s) 2.80 -0.64 -1.01; Si(s) 1.64 1.62 -0.50; Si(s) -1.14 -2.14 -0.54; Si(s) -1.96 1.56 0.07; Si(s) 1.20 -2.34 0.04"}, "run_times": ["a search for a fragment's poses with the learned potential PET-MAD (77 atoms): 113 s on 16 vCPUs (AMD EPYC).", "relaxations with a learned potential, and not DFT (77 atoms): 16 s on one shared H100.", "rev-vdW-DF2 relaxation of a slab, 3 runs (72 to 77 atoms): 25 to 167 s each on 16 vCPUs (AMD EPYC).", "rev-vdW-DF2 single point on a slab, with a search for lower electronic states, 3 runs (72 to 77 atoms): 15 to 224 s each on 16 vCPUs (AMD EPYC).", "r²SCAN+rVV10 single point on a slab, with a search for lower electronic states, 2 runs (72 to 77 atoms): 68 to 117 s each on 16 vCPUs (AMD EPYC).", "optB88-vdW single point on a slab, with a search for lower electronic states, 2 runs (72 to 77 atoms): 23 to 45 s each on 16 vCPUs (AMD EPYC).", "RPBE single point on a slab, with a search for lower electronic states, 2 runs (72 to 77 atoms): 31 to 39 s each on 16 vCPUs (AMD EPYC).", "rev-vdW-DF2 force constants of an adsorbate by finite differences in the DFT code (77 atoms): 351 s on 16 vCPUs (AMD EPYC)."]}